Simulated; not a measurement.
{"formula": "ScHfNb2C4", "space_group": "R3m", "property": "relaxed structure and formation energy", "method": {"name": "r²SCAN", "program": "dft", "known_error": "On alloys and other crystals with few anions or none in our tests, it missed measured formation enthalpies by 0.05 eV per atom and volumes by 1.5% on average. Its competing phases and elements may have used one too. Put on one zero, their energies agreed within 0.13 meV per atom in nine of ten, but about one magnetic run in fifty ended in another state."}, "notes": ["A learned potential took the relaxation's first steps, and DFT finished it. No distortion of lower symmetry was looked for, except any that an order of spins or orbitals brings, so the crystal may be unstable against one.", "The values with spin–orbit coupling rest on a further run, with no atom moved. All the others leave it out.", "The hull is built from a list of measured and predicted phases of these elements, in the same method. Most of those were relaxed by a learned potential and then loosely by DFT, which in a few left the potential's cell as it was.", "In our tests the cohesive energies of 22 transition metals missed by 0.4 eV per atom on average, and a compound carries its elements' errors in proportion.", "The states at the Fermi level are averaged over about 0.1 eV.", "A label such as Nb1 counts that element's sites, in the structure's order.", "Our list of phases has no other structure of this formula, so none was compared."], "structure": {"cell": {"a": 3.22, "c": 31.653}, "sites": [["Sc", "3a", 0, 0, 0], ["Hf", "3a", 0, 0, 0.25], ["Nb", "3a", 0, 0, 0.4983], ["Nb", "3a", 0, 0, 0.7501], ["C", "3a", 0, 0, 0.1246], ["C", "3a", 0, 0, 0.3784], ["C", "3a", 0, 0, 0.6228], ["C", "3a", 0, 0, 0.8714]], "relaxed_in": "r²SCAN", "before_relaxation": {"source": "a calculated one, made by putting other elements into a structure from the Materials Project or the Crystallography Open Database and relaxing it with the learned potential PET-OMat", "space_group": "R3m", "cell": {"a": 3.229, "c": 31.77}, "sites": [["Sc", "3a", 0, 0, 0], ["Hf", "3a", 0, 0, 0.2495], ["Nb", "3a", 0, 0, 0.4981], ["Nb", "3a", 0, 0, 0.7501], ["C", "3a", 0, 0, 0.1245], ["C", "3a", 0, 0, 0.3781], ["C", "3a", 0, 0, 0.623], ["C", "3a", 0, 0, 0.8718]]}}, "values": {"formation_energy_eV_per_atom": -0.781, "energy_above_hull_meV_per_atom": 44, "cohesive_energy_eV_per_atom": 7.49, "band_gap_eV": 0.0, "states_at_fermi_level_per_eV_per_atom": 0.27, "unenhanced_sommerfeld_coefficient_mJ_per_K2_per_mol_of_atoms": 0.63, "density_g_per_cm3": 8.01, "volume_Å3_per_atom": 11.85, "magnetic_order": "none", "formation_energy_with_spin_orbit_eV_per_atom": -0.781, "band_gap_with_spin_orbit_eV": 0.0, "states_at_fermi_level_with_spin_orbit_per_eV_per_atom": 0.27, "dimensions_of_bonding": 3, "is_polar": true, "nearest_neighbours_Å": {"Nb–C": 2.22, "Hf–C": 2.24, "Sc–C": 2.32}, "neighbours": {"Sc": "6 C (3 at 2.32 and 3 at 2.34 Å), 6 Sc at 3.22 Å, 3 Hf at 3.23 Å and 3 Nb at 3.23 Å [ScC₆ octahedron]", "Hf": "6 C (3 at 2.24 and 3 at 2.35 Å), 6 Hf at 3.22 Å, 3 Sc at 3.23 Å and 3 Nb at 3.27 Å [HfC₆ octahedron]", "Nb1": "6 C (3 at 2.25 and 3 at 2.26 Å), 9 Nb (3 at 3.18 and 6 at 3.22 Å) and 3 Hf at 3.27 Å [NbC₆ octahedron]", "Nb2": "6 C (3 at 2.22 and 3 at 2.27 Å), 9 Nb (3 at 3.18 and 6 at 3.22 Å) and 3 Sc at 3.23 Å [NbC₆ octahedron]", "C1": "6 Nb (3 at 2.26 and 3 at 2.27 Å)", "C2": "3 Nb at 2.22 Å and 3 Sc at 2.34 Å", "C3": "3 Hf at 2.24 Å and 3 Sc at 2.32 Å", "C4": "3 Nb at 2.25 Å and 3 Hf at 2.35 Å"}, "lowest_mixture_of_other_formulas": [{"formula": "ScNb2C3", "space_group": "Pnma", "share_of_atoms": 0.6, "formation_energy_eV_per_atom": -0.737, "structure_is_from": "Alexandria"}, {"formula": "Hf5NbC6", "space_group": "C2/m", "share_of_atoms": 0.3, "formation_energy_eV_per_atom": -1.027, "structure_is_from": "Alexandria"}, {"formula": "ScNbC2", "space_group": "R-3m", "share_of_atoms": 0.1, "formation_energy_eV_per_atom": -0.748, "structure_is_from": "OQMD"}], "energy_above_that_mixture_meV_per_atom": 44}, "notes_on_the_results": {"notes": ["Through its 6 C, Sc shares edges with 6 Sc, 3 Hf and 3 Nb, and corners with 3 Hf and 3 Nb. Through its 6 C, Hf shares edges with 3 Sc, 6 Hf and 3 Nb, and corners with 3 Sc and 3 Nb. Through its 6 C, Nb1 shares edges with 3 Hf and 9 Nb, and corners with 3 Hf and 3 Nb (Nb–C–Nb 179°). Through its 6 C, Nb2 shares edges with 3 Sc and 9 Nb, and corners with 3 Sc and 3 Nb (Nb–C–Nb 179°).", "The formation energy is relative to hcp Sc (ferromagnetic in r²SCAN, unlike the real metal; the moments lower that metal by about 40 meV per Sc atom), hcp Hf, bcc Nb and graphite.", "No lower state came from starting with parallel spins."]}, "run_times": {"relaxation_and_ground_state": ["r²SCAN single point, 5 runs (8 atoms): from 4 s (432 k-points, light settings) to 17 s (432 k-points, spin-polarised, light settings) on 4 vCPUs, summing to 62 s.", "r²SCAN relaxation (8 atoms, 432 k-points, 5 steps): 11 s on 4 vCPUs (AMD EPYC 9R45).", "r²SCAN single point with band energies (8 atoms, 432 k-points, bands at 208 k-points): 17 s on 4 vCPUs (AMD EPYC).", "r²SCAN single point with density of states (8 atoms, 196 k-points, 1,568-point k-mesh for the density of states): 36 s on 4 vCPUs (AMD EPYC 7R43).", "r²SCAN+SOC single point with density of states (8 atoms, 196 k-points, 1,568-point k-mesh for the density of states): 79 s on 4 vCPUs (Intel Xeon Platinum 8488C).", "Together these used 14 vCPU-minutes."]}}